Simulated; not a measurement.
{"formula": "BaSnTe2", "space_group": "P2_1/c", "property": "relaxed structure and formation energy", "method": {"name": "r²SCAN+rVV10", "program": "dft"}, "notes": ["The values with spin–orbit coupling rest on a further run, with no atom moved. All the others leave it out.", "The hull is built from a list of measured and predicted phases of these elements, in the same method. Most of those were relaxed by a learned potential and then loosely by DFT, which in a few left the potential's cell as it was.", "A label such as Te1 counts that element's sites, in the structure's order.", "The formation energy is relative to bcc Ba, grey Sn and trigonal Te.", "The gap in r²SCAN+rVV10 is typically 20 to 30% too narrow, by our tests."], "caution": "Some of these results are doubtful; see the notes after them.", "structure": {"cell": {"a": 6.802, "b": 12.942, "c": 6.847, "beta": 98.03}, "sites": [["Ba", "4e", 0.1082, 0.1045, 0.2879], ["Sn", "4e", 0.4226, 0.635, 0.6654], ["Te", "4e", 0.1495, 0.1306, 0.7961], ["Te", "4e", 0.3848, 0.6432, 0.0988]], "relaxed_in": "r²SCAN+rVV10", "before_relaxation": {"source": "a guess, made by putting other elements into a known structure and scaling its cell", "space_group": "P2_1/c", "cell": {"a": 6.75, "b": 13.466, "c": 6.917, "beta": 97.06}, "sites": [["Ba", "4e", 0.0567, 0.1204, 0.2589], ["Sn", "4e", 0.4588, 0.6307, 0.6982], ["Te", "4e", 0.1249, 0.1239, 0.7668], ["Te", "4e", 0.4301, 0.6619, 0.1084]]}}, "values": {"formation_energy_eV_per_atom": -1.174, "energy_above_hull_meV_per_atom": 24, "cohesive_energy_eV_per_atom": 3.85, "band_gap_eV": 1.61, "gap_is_direct": false, "least_direct_gap_eV": 1.73, "density_g_per_cm3": 5.69, "volume_Å3_per_atom": 37.3, "magnetic_order": "none", "formation_energy_with_spin_orbit_eV_per_atom": -1.166, "band_gap_with_spin_orbit_eV": 1.53, "least_direct_gap_with_spin_orbit_eV": 1.65, "dimensions_of_bonding": 3, "is_polar": false, "nearest_neighbours_Å": {"Sn–Te": 2.89, "Ba–Te": 3.43}, "neighbours": {"Ba": "7 Te (6 at 3.43 to 3.58 and 1 at 4.15 Å) and 1 Sn at 3.92 Å", "Sn": "3 Te (1 at 2.89, 1 at 2.91 and 1 at 3.02 Å) [SnTe₃ trigonal pyramid]", "Te1": "1 Sn at 2.89 Å and 4 Ba at 3.43 to 3.52 Å", "Te2": "2 Sn at 2.91 and 3.02 Å (100° apart) and 3 Ba (1 at 3.46, 1 at 3.58 and 1 at 4.15 Å)"}, "lowest_mixture_of_other_formulas": [{"formula": "BaTe", "space_group": "Fm-3m", "share_of_atoms": 0.5, "formation_energy_eV_per_atom": -2.114, "structure_is_from": "the Materials Project"}, {"formula": "SnTe", "space_group": "Fm-3m", "share_of_atoms": 0.5, "formation_energy_eV_per_atom": -0.283, "structure_is_from": "the Materials Project"}], "energy_above_that_mixture_meV_per_atom": 24}, "notes_on_the_results": {"notes": ["DFT reaches this structure both by itself and after a learned potential has taken the relaxation's first steps. No distortion of lower symmetry was looked for, except any that an order of spins or orbitals brings, so the crystal may be unstable against one.", "The crystal's relaxation moved far from the starting structure.", "Through its 7 Te, Ba shares a face with 1 Ba, edges with 4 Ba and 2 Sn, and corners with 6 Ba and 6 Sn. Through its 3 Te, Sn shares edges with 2 Ba, and corners with 6 Ba and 2 Sn (Sn–Te–Sn 100°).", "No moments survive from a start with parallel spins.", "The band gap is indirect, from a point near k = (0.21, 0.09, 0.39) to a point near k = (0.49, 0, −0.45). At their nearest, the two edges' k-points lie 0.30 Å⁻¹ apart. The least direct gap lies at a point near k = (0.25, 0.01, 0.41). Here k is in the reciprocal axes of the conventional cell."], "on_the_method": {"known_error": "On compounds with a large volume per atom in our tests, it missed measured formation enthalpies by 0.06 eV per atom and volumes by 1.7% on average. Its competing phases and elements may have used any of our builds. Put on one zero, their energies agreed within 0.13 meV per atom in nine of ten, but about one magnetic run in fifty ended in another state."}}, "run_times": {"relaxation_and_ground_state": ["The learned potential PET-MAD, first guess at the structure, which DFT may not use (16 atoms): 12 s on 4 vCPUs (Intel Xeon).", "r²SCAN+rVV10 single point, 2 runs (16 atoms, 16 k-points, spin-polarised): 9 to 11 s each on 16 vCPUs (AMD EPYC).", "r²SCAN+rVV10 single point (16 atoms, 12 k-points): 13 s on 4 vCPUs (Intel Xeon).", "r²SCAN+rVV10 relaxation, 3 runs (16 atoms): from 9 s (12 k-points, 7 steps) to 24 s (16 k-points, 12 steps) on 16 vCPUs (AMD EPYC), summing to 53 s.", "r²SCAN+rVV10 single point with band energies, 6 runs (16 atoms, 16 k-points): from 9 s (bands at 15 k-points) to 24 s (bands at 85 k-points) on 16 vCPUs (AMD EPYC), summing to 90 s.", "r²SCAN+rVV10+SOC single point with band energies (16 atoms, 12 k-points, bands at 16 k-points): 33 s on 16 vCPUs (AMD EPYC).", "Together these used 54 vCPU-minutes."]}}